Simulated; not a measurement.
{"material": "amorphous SiO₂/largely crystalline HfO₂ with an oxide layer of 75% Tl and 25% Sc", "family": "dipole layers between amorphous silica and largely crystalline hafnia", "design": {"dopant": "Sc", "codopant": "Tl", "share": 75}, "added_cations_1e14_per_cm2": {"Sc": 1.81, "Tl": 5.44}, "method": "Learned potentials made this structure. NEP89 quenched the two films, and PET-MAD relaxed them, and then, with every mass set to 25 u, melted the middle of the stack at 5000 K, held it at 3200 K for 4.5 ps, cooled it to 1400 K in 9 ps and then to 100 K, and relaxed it. r²SCAN at 500 eV (PAW, Γ point, dipole correction) then relaxed it for up to 12 steps, towards 0.12 eV/Å. Atoms tagged 0 stayed where the potentials put them, and those tagged 2 moved as one body. The undoped stacks' and crystalline oxides' values were calculated beforehand in the DFT code, with the same PAW files. A threshold shift is the vacuum step of a blank, which is the same stack with a layer of HfO₂, less this stack's.", "check_against_measurements": "This method missed its check: for six elements, differences between mean shifts were 0.32 V off, where 0.25 was allowed and predicting no change gives 0.44. That supports a large change's direction, and not its size. The other quantities are unchecked. Measured with Sc alone, in other stacks: −0.05 V for a whole film of its oxide, with fixed charge taken out (Adachi et al., ECS Transactions 11(4), 157, 2007). No measured shift was compared for Tl.", "limits": "There is no silicon channel, gate metal or fixed charge, and the layer was put at the interface by hand. The potentials have no explicit long-range electrostatics. PET-MAD's energies favour large dipoles more than r²SCAN's do, so it probably exaggerates differences between layers. The slab's free faces can set its gap. The melt's height is fixed by an assumed volume for each oxide, which the added thickness mostly repeats.", "note": "This is one small glass. Its step scatters from glass to glass by 0.6 to 1.2 V, depending on the layer, so only the mean of many is a prediction. A state's shares are as the DFT code divides it among the atoms, and another division would give other shares.", "zero_of_the_shifts": "The blank only adds HfO₂ to HfO₂, which should shift nothing, yet its vacuum step lies 0.26 ± 0.05 V from that of the stack with no layer, for an unknown cause. So the zero of these shifts is unsure by about that much, and those from the blank were mostly more negative than the measured ones.", "threshold_shift_of_all_cells_V": {"mean": -1.043, "standard_error": 0.072, "cells": 125, "mean_from_the_stack_with_no_layer": -0.776}, "r2SCAN": {"vacuum_step_hafnia_less_silica_eV": -1.119, "slab_gap_eV": 3.356, "highest_filled_state_shares": {"O": 0.65, "Si": 0.02, "Hf": 0.01, "Tl": 0.31, "Sc": 0.0}, "lowest_empty_state_shares": {"O": 0.33, "Si": 0.01, "Hf": 0.11, "Tl": 0.55, "Sc": 0.01}, "threshold_shift_V": -0.884, "largest_force_left_eV_per_angstrom": 0.115, "dopants": {"Sc": {"effective_coordination_number": 5.06, "oxygen_bond_angstrom": 2.086, "share_of_its_oxygens_on_Si": 0.73, "share_of_its_oxygens_on_Hf": 0.36}, "Tl": {"effective_coordination_number": 4.84, "oxygen_bond_angstrom": 2.782, "share_of_its_oxygens_on_Si": 0.83, "share_of_its_oxygens_on_Hf": 0.33}}, "Si_O_Si_bridges": 41, "oxygens_on_one_Si": 14, "O_O_bonds": 0}, "structure_from_the_learned_potentials": {"cell_angstrom": [10.5, 10.5, 30.0], "elements": "O O Si O Si Si Si O O O O Si O O O O O O O Si O Si O Si O Si Si O O Si O Si O O O O O Si O O Si O Si Si O O Si O O O O Si Si O O O Si O Si O O O O O O O O Si O Si Si O Hf O O Hf O Hf O O Hf O Hf O O O O O Hf Hf O O Hf O O O O Hf O O Hf O O O O O O O Hf Hf O O O O Hf O Hf O Hf Hf O O Hf Hf Hf O O Hf O O Hf O Hf O O O O Hf O Hf O O O O Tl Tl O O Tl O Tl Tl O O Tl O Sc Sc", "tags": "01110001101101101001010101101101101111000100010111111011000110001001110122111111122221211221121121211211112212212122222112221121222221112211212111111111111111", "positions_angstrom": [[1.367, 3.552, 9.404], [0.021, 4.47, 11.488], [6.978, 4.705, 9.919], [3.889, 4.771, 14.462], [2.68, 0.043, 7.609], [1.785, 3.06, 7.908], [7.221, 2.867, 6.293], [4.386, 9.755, 13.251], [0.826, 6.031, 13.675], [1.906, 1.447, 7.841], [6.044, 9.872, 11.433], [3.754, 8.3, 12.742], [5.672, 4.278, 8.996], [2.545, 3.353, 18.794], [4.674, 7.087, 13.24], [3.459, 10.0, 8.955], [2.289, 1.464, 13.587], [0.466, 3.497, 6.983], [2.461, 7.602, 8.934], [7.023, 10.132, 16.269], [6.526, 1.433, 5.892], [0.803, 7.639, 13.435], [8.234, 2.994, 7.645], [7.567, 10.125, 10.885], [9.153, 5.465, 6.915], [4.867, 6.024, 14.494], [1.913, 0.938, 12.106], [6.089, 9.77, 7.126], [7.991, 1.063, 11.494], [7.038, 2.345, 11.731], [8.081, 5.749, 9.233], [0.002, 9.143, 11.225], [0.983, 1.944, 11.263], [5.876, 3.805, 6.506], [0.873, 10.162, 12.146], [10.359, 8.414, 14.468], [6.733, 5.395, 11.419], [1.293, 3.528, 11.02], [10.291, 7.312, 8.228], [7.688, 7.738, 7.703], [4.943, 3.433, 7.816], [3.364, 0.614, 11.378], [8.811, 6.591, 8.036], [9.366, 3.856, 6.763], [3.839, 0.305, 6.461], [3.702, 8.32, 11.109], [5.399, 0.698, 6.858], [2.52, 3.904, 11.974], [8.824, 5.439, 13.219], [6.407, 5.47, 14.125], [2.34, 8.183, 13.495], [10.356, 4.859, 13.067], [7.311, 4.948, 12.894], [5.242, 8.067, 8.916], [7.381, 3.199, 10.401], [1.686, 5.002, 17.193], [3.756, 8.474, 9.487], [8.5, 3.417, 5.373], [6.584, 8.789, 8.293], [5.544, 1.771, 12.119], [0.307, 7.705, 11.87], [1.533, 9.385, 7.312], [3.312, 3.668, 7.606], [7.314, 9.8, 9.342], [7.055, 0.27, 14.796], [0.505, 9.265, 9.705], [5.182, 1.82, 8.048], [2.882, 3.879, 17.225], [7.385, 3.307, 12.99], [4.821, 0.305, 12.046], [1.046, 8.33, 8.491], [8.869, 9.269, 11.341], [8.433, 9.548, 23.092], [4.935, 0.484, 24.62], [7.24, 8.486, 16.206], [1.261, 0.071, 19.4], [1.526, 9.266, 20.88], [5.084, 5.172, 19.184], [8.386, 6.725, 20.747], [4.445, 4.311, 17.438], [10.136, 2.656, 20.513], [10.18, 5.416, 22.811], [1.428, 4.297, 23.096], [3.183, 0.16, 22.808], [3.181, 5.408, 22.802], [1.363, 1.461, 20.851], [10.183, 0.166, 22.8], [6.821, 3.944, 19.02], [1.301, 5.253, 19.236], [6.682, 6.884, 24.193], [1.43, 0.482, 24.621], [3.236, 6.016, 19.192], [4.999, 10.408, 19.186], [1.428, 2.924, 24.571], [8.258, 0.229, 17.145], [10.209, 9.234, 18.949], [4.927, 2.926, 24.575], [8.416, 5.263, 19.372], [3.18, 2.882, 22.614], [8.456, 9.279, 20.93], [6.642, 2.54, 20.491], [8.43, 5.736, 24.627], [10.02, 3.988, 18.988], [1.385, 4.034, 20.949], [1.417, 6.812, 20.624], [4.855, 1.438, 20.676], [10.181, 8.139, 22.614], [6.681, 8.137, 22.61], [6.705, 7.883, 20.538], [10.182, 6.886, 24.199], [4.932, 5.735, 24.616], [5.078, 6.66, 20.766], [10.183, 2.89, 22.613], [8.434, 1.517, 20.7], [3.182, 6.881, 24.189], [3.182, 8.134, 22.606], [10.183, 1.632, 24.194], [6.683, 0.165, 22.803], [6.683, 1.63, 24.198], [3.122, 2.462, 20.517], [10.212, 1.275, 18.927], [8.433, 0.483, 24.62], [1.432, 9.548, 23.092], [3.182, 1.631, 24.199], [10.175, 7.883, 20.456], [4.822, 3.939, 20.8], [8.431, 8.178, 24.566], [3.34, 7.685, 20.449], [4.931, 8.176, 24.564], [8.434, 2.924, 24.568], [4.931, 4.293, 23.096], [6.683, 5.412, 22.804], [8.432, 4.3, 23.098], [6.768, 9.117, 18.978], [3.094, 0.724, 18.949], [3.999, 8.572, 18.705], [1.434, 8.176, 24.565], [4.933, 9.547, 23.092], [6.638, 1.16, 19.011], [8.436, 0.065, 19.162], [1.434, 5.735, 24.622], [2.636, 2.803, 16.044], [6.677, 2.886, 22.617], [6.628, 6.496, 18.696], [10.262, 3.077, 16.46], [5.924, 2.811, 15.699], [0.32, 3.628, 13.997], [10.089, 6.458, 18.916], [9.419, 6.968, 16.165], [4.964, 9.262, 20.957], [7.308, 8.314, 13.676], [2.788, 0.122, 15.66], [8.447, 4.047, 21.0], [5.497, 10.164, 16.996], [9.551, 0.521, 14.392], [4.921, 6.858, 15.87], [5.625, 7.977, 17.307], [2.404, 3.51, 13.956]]}, "structure_after_r2SCAN": {"cell_angstrom": [10.5, 10.5, 30.0], "elements": "O O Si O Si Si Si O O O O Si O O O O O O O Si O Si O Si O Si Si O O Si O Si O O O O O Si O O Si O Si Si O O Si O O O O Si Si O O O Si O Si O O O O O O O O Si O Si Si O Hf O O Hf O Hf O O Hf O Hf O O O O O Hf Hf O O Hf O O O O Hf O O Hf O O O O O O O Hf Hf O O O O Hf O Hf O Hf Hf O O Hf Hf Hf O O Hf O O Hf O Hf O O O O Hf O Hf O O O O Tl Tl O O Tl O Tl Tl O O Tl O Sc Sc", "tags": "01110001101101101001010101101101101111000100010111111011000110001001110122111111122221211221121121211211112212212122222112221121222221112211212111111111111111", "positions_angstrom": [[1.367, 3.552, 9.404], [0.01, 4.34, 11.483], [6.993, 4.677, 9.917], [3.973, 4.62, 14.404], [2.68, 0.043, 7.609], [1.785, 3.06, 7.908], [7.221, 2.867, 6.293], [4.417, 9.657, 13.262], [0.881, 5.915, 13.618], [1.906, 1.447, 7.841], [6.098, 9.787, 11.466], [3.783, 8.21, 12.732], [5.672, 4.278, 8.996], [2.612, 3.182, 18.714], [4.687, 6.97, 13.191], [3.459, 10.0, 8.955], [2.342, 1.366, 13.556], [0.466, 3.497, 6.983], [2.461, 7.602, 8.934], [7.085, 9.956, 16.175], [6.526, 1.433, 5.892], [0.837, 7.522, 13.393], [8.234, 2.994, 7.645], [7.602, 10.075, 10.888], [9.153, 5.465, 6.915], [4.904, 5.91, 14.443], [1.966, 0.849, 12.077], [6.089, 9.77, 7.126], [8.032, 1.022, 11.456], [7.062, 2.284, 11.709], [8.081, 5.749, 9.233], [0.029, 9.087, 11.227], [1.052, 1.844, 11.206], [5.876, 3.805, 6.506], [0.919, 10.082, 12.15], [10.364, 8.26, 14.429], [6.79, 5.348, 11.426], [1.307, 3.443, 11.011], [10.291, 7.312, 8.228], [7.688, 7.738, 7.703], [4.943, 3.433, 7.816], [3.424, 0.522, 11.373], [8.811, 6.591, 8.036], [9.366, 3.856, 6.763], [3.839, 0.305, 6.461], [3.723, 8.284, 11.102], [5.399, 0.698, 6.858], [2.527, 3.824, 11.966], [8.874, 5.339, 13.242], [6.456, 5.39, 14.117], [2.366, 8.083, 13.479], [10.392, 4.738, 13.059], [7.361, 4.87, 12.892], [5.242, 8.067, 8.916], [7.359, 3.152, 10.375], [1.751, 4.837, 17.108], [3.756, 8.474, 9.487], [8.5, 3.417, 5.373], [6.584, 8.789, 8.293], [5.584, 1.685, 12.122], [0.348, 7.631, 11.829], [1.533, 9.385, 7.312], [3.312, 3.668, 7.606], [7.314, 9.8, 9.342], [7.134, 0.058, 14.684], [0.505, 9.265, 9.705], [5.182, 1.82, 8.048], [2.945, 3.717, 17.16], [7.422, 3.234, 12.966], [4.868, 0.213, 12.066], [1.046, 8.33, 8.491], [8.9, 9.212, 11.332], [8.505, 9.35, 22.997], [5.007, 0.285, 24.524], [7.296, 8.31, 16.132], [1.336, -0.104, 19.319], [1.598, 9.078, 20.785], [5.154, 5.002, 19.111], [8.454, 6.54, 20.663], [4.51, 4.148, 17.356], [10.212, 2.471, 20.42], [10.253, 5.217, 22.715], [1.501, 4.098, 23.001], [3.255, -0.038, 22.712], [3.254, 5.209, 22.706], [1.434, 1.272, 20.766], [10.255, -0.033, 22.704], [6.892, 3.776, 18.937], [1.371, 5.086, 19.157], [6.755, 6.685, 24.097], [1.503, 0.284, 24.525], [3.306, 5.849, 19.109], [5.07, 10.246, 19.105], [1.5, 2.726, 24.475], [8.317, 0.059, 17.049], [10.279, 9.063, 18.864], [5.0, 2.727, 24.479], [8.485, 5.09, 19.293], [3.253, 2.683, 22.519], [8.523, 9.095, 20.828], [6.717, 2.364, 20.399], [8.502, 5.537, 24.531], [10.094, 3.821, 18.912], [1.463, 3.846, 20.854], [1.481, 6.631, 20.536], [4.927, 1.255, 20.595], [10.254, 7.94, 22.518], [6.754, 7.938, 22.514], [6.778, 7.707, 20.445], [10.255, 6.687, 24.103], [5.004, 5.536, 24.52], [5.152, 6.476, 20.679], [10.255, 2.691, 22.517], [8.507, 1.332, 20.601], [3.255, 6.682, 24.094], [3.254, 7.935, 22.51], [10.256, 1.434, 24.099], [6.756, -0.034, 22.707], [6.755, 1.432, 24.102], [3.192, 2.277, 20.434], [10.293, 1.106, 18.828], [8.506, 0.284, 24.525], [1.504, 9.349, 22.996], [3.255, 1.432, 24.103], [10.243, 7.706, 20.358], [4.891, 3.75, 20.702], [8.504, 7.979, 24.47], [3.412, 7.505, 20.356], [5.004, 7.977, 24.468], [8.506, 2.726, 24.473], [5.004, 4.094, 23.0], [6.755, 5.213, 22.709], [8.505, 4.101, 23.002], [6.839, 8.949, 18.885], [3.166, 0.557, 18.859], [4.075, 8.399, 18.619], [1.506, 7.977, 24.469], [5.006, 9.348, 22.996], [6.709, 0.993, 18.924], [8.51, -0.109, 19.069], [1.506, 5.536, 24.526], [2.708, 2.64, 15.982], [6.749, 2.687, 22.522], [6.691, 6.331, 18.606], [10.284, 2.938, 16.444], [5.865, 2.65, 15.642], [0.365, 3.508, 13.978], [10.153, 6.296, 18.816], [9.428, 6.724, 16.059], [5.039, 9.079, 20.859], [7.355, 8.177, 13.593], [2.854, -0.004, 15.606], [8.516, 3.856, 20.906], [5.565, 10.01, 16.899], [9.662, 0.32, 14.496], [4.913, 6.731, 15.818], [5.688, 7.814, 17.251], [2.446, 3.396, 13.942]]}, "run_times": ["melt and quench of 2 cells with the learned potential PET-MAD, 64 runs (158 atoms): 2,250 to 5,019 s each on 4 vCPUs (AMD EPYC, Intel Xeon).", "r²SCAN relaxation, 125 runs (158 atoms): 89 to 966 s each on 16 vCPUs (AMD EPYC, Intel Xeon).", "HSE06 single point, 4 runs (158 atoms): 521 to 695 s each on 16 vCPUs (AMD EPYC, Intel Xeon)."]}